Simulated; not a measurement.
{"formula": "Tl2RuCl6", "space_group": "I4/mmm", "property": "orbital make-up of the electronic states", "method": {"name": "r²SCAN+rVV10, with Löwdin's projections of the states", "program": "our DFT code", "known_error": "In our tests on 61 crystals, our DFT code and VASP agreed within 0.05 eV on a centre and 1 point on a share nine times in ten, but another choice of orbitals often changes a share by 10 to 60% of itself, and typically moves a centre by 0.1 eV, or by 0.3 for an early metal's d and 0.7 for a metal's p."}, "notes": ["Our DFT code projects the states on free atoms' orbitals, made orthogonal by Löwdin's method, and our own script averages over energy, so counts and shares are approximate.", "A shell's centre is the mean energy of the middle 80% of its filled states, over all its element's atoms, and its marks are the means around their 10% and 90% points. Its count includes its share of the bonds, so a formally empty shell has one too.", "Energies are from the valence-band top, and states are counted down to −12 eV, or −17 for Tl 6s, Tl 6p and Cl 3p. A shell may have gaps between its marks, so its centre is a mean and needn't be a level. Weight in a distant band can pull a mark far out, and the centre too.", "The shares of the highest filled and the lowest empty state are means over any states that are degenerate with them. Those within 0.3 eV can differ, since a flatter band nearby can outweigh that state.", "The rest of the states lies in shells that aren't named, such as most elements' outer s, or in no orbital, as between the atoms. Most metals' empty p shells aren't projected on, so their neighbours' counts and shares take in part of that weight.", "These states are calculated without spin–orbit coupling, which would split Tl 6p.", "The remaining notes are on the crystal's structure and ground state.", "Without a U, the gap in r²SCAN+rVV10 of a compound with moments on an open d shell can be several times too narrow.", "The magnetic orders were compared without spin–orbit coupling, which is strong on Ru, and can change which is lowest.", "r²SCAN+rVV10 can choose the wrong magnetic order, or give one to a crystal that really has none."], "caution": "The crystal's structure or ground state is in some doubt; see the notes after the results.", "values": {"filled_shells": {"Tl 6s": {"electrons_per_atom": 2.0, "centre_eV": -3.61, "lower_mark_eV": -5.5, "upper_mark_eV": -1.3}, "Tl 6p": {"electrons_per_atom": 0.7, "centre_eV": null, "lower_mark_eV": null, "upper_mark_eV": -1.5}, "Ru 4d": {"electrons_per_atom": 6.3, "centre_eV": -3.5, "lower_mark_eV": -5.4, "upper_mark_eV": -0.4}, "Cl 3p": {"electrons_per_atom": 5.3, "centre_eV": -2.9, "lower_mark_eV": -5.1, "upper_mark_eV": -1.4}}, "shares_within_0.3_eV_of_the_valence_band_top_percent": {"Ru 4d": 57, "Cl 3p": 35, "Tl 6s": 4, "Tl 6p": 3, "the rest": 1}, "shares_within_0.3_eV_of_the_conduction_band_bottom_percent": {"Ru 4d": 68, "Cl 3p": 28, "Tl 6p": 3, "Tl 6s": 1, "the rest": 1}, "shares_of_the_highest_filled_state_percent": {"Ru 4d": 62, "Cl 3p": 36, "Tl 6p": 1, "the rest": 1}, "shares_of_the_lowest_empty_state_percent": {"Ru 4d": 72, "Cl 3p": 22, "Tl 6p": 4, "the rest": 1}}, "structure": {"cell": {"a": 6.977, "c": 9.277}, "sites": [["Tl", "4d", 0, 0.5, 0.25], ["Ru", "2a", 0, 0, 0], ["Cl", "4e", 0, 0, 0.2476], ["Cl", "8h", 0.2378, 0.2378, 0]], "relaxed_in": "r²SCAN+rVV10", "starting_structure": "a calculated one, made by putting other elements into a structure from the Materials Project or the Crystallography Open Database and relaxing it with the learned potential PET-OMat"}, "ground_state": {"method": "r²SCAN+rVV10", "program": "our DFT code", "energy_above_hull_meV_per_atom": 0, "magnetic_order": "antiferromagnetic"}, "notes_on_the_results": {"notes": ["Part of Tl 6p lies far down, among the s bands, which pull its lower mark down to −15.5 eV, and can pull its centre too, which comes out at −6.02 eV, so neither is given as a value.", "The remaining notes are on the crystal's structure and ground state.", "The crystal's relaxation began in space group Fm-3m with 9 atoms in the primitive cell, and didn't keep that symmetry.", "Against the structure on which the magnetic orders were first compared, the lowest one's relaxation strains the crystal by up to 3.7% and shifts atoms by up to 0.06 Å."]}, "run_times": {"this_property": ["Our DFT code, r²SCAN+rVV10 single point with density of states (18 atoms, 100 k-points, 384-point k-mesh for the density of states, spin-polarised): 44 s on 16 vCPUs (Intel Xeon)."]}}